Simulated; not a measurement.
{"formula": "MnSn2TeO8", "space_group": "Cmmm", "property": "electric field gradients and quadrupole couplings", "method": {"name": "r²SCAN+U (U = 1.7 eV on Mn)", "program": "dft", "known_error": "In our tests on 74 crystals, none a known magnet or with a U, 83 quadrupole couplings lay typically 10% from the measured ones, but small ones can be far off, and in four salts with nearly degenerate d orbitals Fe's Mössbauer splittings were mostly 1.6 to 3 times too large."}, "notes": ["The gradients are for atoms at rest. Vzz is the tensor's principal value of largest size. A coupling is the size of eQVzz/h, for the isotope's tabulated quadrupole moment Q (Stone, IAEA, INDC(NDS)-0833, 2021). A site's number counts its element's sites in the structure's order.", "Spin–orbit coupling is left out, which can move the gradients at and beside Sn and Te. In our tests it moved some heavy elements' by next to nothing, and Bi's in Bi₂Se₃ by over half.", "The gradients are those of the magnetic state, whose order, uneven filling of the orbitals or slight distortion can give a site a gradient or an asymmetry that the structure's symmetry forbids. Where it makes a site's atoms differ, the largest is given. An NQR line leaves out the hyperfine field of that order, which would split it.", "The remaining notes are on the crystal's structure and ground state.", "r²SCAN+U can choose the wrong magnetic order, or give one to a crystal that really has none."], "caution": "Some of these results are doubtful; see the notes after them.", "structure": {"cell": {"a": 6.674, "b": 6.681, "c": 6.418}, "sites": [["Mn", "2a", 0, 0, 0], ["Sn", "4l", 0, 0.5, 0.2448], ["Te", "2d", 0, 0, 0.5], ["O", "4g", 0.3073, 0, 0], ["O", "4h", 0.2972, 0, 0.5], ["O", "8n", 0, 0.1909, 0.2769]], "relaxed_in": "r²SCAN+U (U = 1.7 eV on Mn)", "starting_structure": "a calculated one from the Alexandria database"}, "values": {"sites": {"Mn": {"Vzz_1e21_V_per_m2": 5.69, "asymmetry": 0.71, "Vzz_axis": "along b", "isotope": "55Mn", "quadrupole_coupling_size_MHz": 45.4, "highest_NQR_line_MHz": 12.6}, "Sn": {"Vzz_1e21_V_per_m2": -6.71, "asymmetry": 0.01}, "Te": {"Vzz_1e21_V_per_m2": 11.6, "asymmetry": 0.16}, "O1": {"Vzz_1e21_V_per_m2": -8.94, "asymmetry": 0.72, "isotope": "17O", "quadrupole_coupling_size_MHz": 5.54, "highest_NQR_line_MHz": 1.53}, "O2": {"Vzz_1e21_V_per_m2": -12.7, "asymmetry": 0.72, "isotope": "17O", "quadrupole_coupling_size_MHz": 7.88, "highest_NQR_line_MHz": 2.18}, "O3": {"Vzz_1e21_V_per_m2": 13.4, "asymmetry": 0.58, "isotope": "17O", "quadrupole_coupling_size_MHz": 8.28, "highest_NQR_line_MHz": 2.35}}}, "ground_state": {"method": "r²SCAN+U", "program": "dft", "energy_above_hull_meV_per_atom": 50, "magnetic_order": "antiferromagnetic", "kind_of_order_is_decided_in_this_method": false}, "notes_on_the_results": {"notes": ["By Löwdin's projections, Mn's d orbitals hold 5.18 electrons, and dxy + dx²−y² − (dxz + dyz)/2 − dz² is +0.01, with z along the axis of Vzz. These counts move charge from anions to cations, so they compare only between sites with like neighbours, and to about 0.03 electron. A positive imbalance makes Vzz more positive, but uneven p orbitals, which aren't counted, often outweigh it.", "At Sn, Te, O1, O2 and O3, a coarser mesh of k-points may change the gradient by up to a quarter, or by 0.04 × 10²¹ V/m² where it is small.", "The remaining notes are on the crystal's structure and ground state.", "The magnetic order is undecided, since the lowest states are too close to rank with confidence.", "The electrons with a U may settle in several states, and this is the lowest that a search found in this cell.", "The crystal comes out as a metal with its U, which suits insulators: a U favours moments, and an order of charges or orbitals that would open a gap can be missed."]}, "run_times": {"this_property": ["r²SCAN+U single point with electric field gradients, 2 runs (24 atoms, spin-polarised): 63 s (336 k-points) and 95 s (640 k-points) on 16 vCPUs (AMD EPYC).", "r²SCAN+U single point (24 atoms, 320 k-points, spin-polarised): 59 s on 16 vCPUs (AMD EPYC).", "Together these used 58 vCPU-minutes."]}}